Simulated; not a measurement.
{"title": "N₂H₄(g) → NH₂* + NH₂*, at two bonded surface atoms (bare Ga and bare N) on GaN(10-10)", "sort": "dissociative adsorption", "process": "epitaxy on GaN from the vapour, or its doping, pretreatment or contamination", "equation": "N₂H₄(g) → NH₂* + NH₂*", "surface": "GaN(10-10): the unreconstructed m-plane. It is clean. The site is two bonded surface atoms (Ga and N), which are bare. In the equation, * marks a group on the surface.", "molecules": ["hydrazine"], "series": [{"series": "dissociative adsorption, as the reaction changes (crystal: GaN; face: (10-10); cover of the other sites: none; at two bonded surface atoms (bare Ga and bare N))", "what_changes": "the reaction", "here": "N₂H₄(g) → NH₂* + NH₂*"}, {"series": "dissociative adsorption, as the face changes (reaction: N₂H₄(g) → NH₂* + NH₂*; crystal: GaN; cover of the other sites: none)", "what_changes": "the face", "here": "(10-10), at two bonded surface atoms (bare Ga and bare N)"}, {"series": "dissociative adsorption, as the crystal changes (reaction: N₂H₄(g) → NH₂* + NH₂*; face: (10-10); cover of the other sites: none; site: two bonded surface atoms)", "what_changes": "the crystal", "here": "GaN, at two bonded surface atoms (bare Ga and bare N)"}, {"series": "dissociative adsorption, as the site changes (reaction: N₂H₄(g) → NH₂* + NH₂*; crystal: GaN; face: (10-10); cover of the other sites: none)", "what_changes": "the site", "here": "at two bonded surface atoms (bare Ga and bare N)"}], "method": {"slab": "The slab has 6 atomic layers, and was built at the bulk's r²SCAN+rVV10 lattice constants. Its lowest two layers are held, as is the underside's ending of H. The top's reconstruction and cover were chosen, and weren't tested against others. For this record DFT relaxed all but the 48 held atoms of the slab's 112 (Ga₄₈N₄₈H₁₆), in a periodic cell of 12.71 by 10.35 Å at 90° (1.32 nm²) that is 22.5 Å high.", "dft": "Plane-wave PAW DFT in our DFT code, with a cutoff of 510 eV (around which the plane waves fade out), a 2×2 mesh of k-points shifted from Γ by 0.5 and 0.5 of a step, Gaussian smearing of 0.02 eV and a dipole correction. Each gas is one molecule in a box, at the same cutoff. Structures were converged on r²SCAN+rVV10's own forces, to 0.03 eV/Å unless a doubt says otherwise, by our optimiser, in which a learned potential only chooses the next point. Each energy is then a single point with a search for lower electronic states, magnetic ones included. The values in HSE06-D3(BJ), rev-vdW-DF2, RPBE and ωB97M-V are such single points on r²SCAN+rVV10's structures, and not those methods' own minima or saddles. RPBE has no dispersion term, so can put a state that dispersion binds, as it does a large adsorbed molecule, far too high.", "search": "Paths were searched with the potential PET-MAD (PET-MAD-S 1.6, learned from r²SCAN without spin), with D3(BJ) added. From 2 choices of reacting atoms it relaxed 111 poses with the bonds half made, tried to climb from 22 of them to saddles, and drove the bonds from 10 other starts, and found 3 paths, repeats included. The choices were of these sorts: NH₂ goes to the Ga atom and NH₂ to the N atom; NH₂ goes to the N atom and NH₂ to the Ga atom. 3 of the lowest paths were then tried in DFT. The record gives one that runs downhill from the gas if there is one, and otherwise the lowest, preferring those without side reactions. Each saddle has a negative curvature in DFT, and was followed down on both sides. A lower path, or another reaction altogether, may exist. Any barrier between the gas and the path's start wasn't searched for in DFT.", "zero_point_terms": "They are harmonic, from the vibrations of 12 atoms at and around the reacting bonds, with all the others held. Each is for r²SCAN+rVV10's own states, and needn't suit a method whose value is between others.", "warnings": "The optimiser's points go through the program's interface for dynamics, which can warn of a trajectory's energy whenever the search jumps to an unrelated structure. A real change of electronic state at a given structure shows against its single point, and is then listed as a doubt."}, "known_errors": ["This sort of step missed our check against measurements. Against 3 measured activation energies of hydrides' and HCl's sticking on Si(001) and Ge(001), with zero-point terms added and the lowest of our mechanisms for each, r²SCAN+rVV10 was off by 0.33 eV on average (98% of their mean size), and too low in each. On the same structures the error was 0.26 eV (77%) in HSE06-D3(BJ), 0.21 eV (62%) in rev-vdW-DF2, 0.19 eV (57%) in RPBE. An apparent activation energy of sticking is only a rough measure of the saddle's energy from the gas.", "In 94 random steps of this kind, a second search with two to four times the tries found a path more than 0.1 eV lower, or one with no barrier, in 6, where barriers averaged 1.0 eV. Six slower ones hadn't ended, and neither search can find a mechanism that wasn't among its routes.", "On our structures, mostly of non-metals, VASP's single points repeated 133 of r²SCAN+rVV10's barriers to 0.008 eV on average (1% of their mean size), and 159 reaction energies to 0.012 eV (1%). A finer k-mesh moved such values by under 0.01 eV on average (under 1%), and by 0.17 eV at most.", "Energies are electronic ones, extrapolated to no smearing, with no zero-point, thermal or entropy terms and no spin–orbit coupling. They hold for this slab and coverage, and the slab's size wasn't varied for this case."], "doubts": ["Some of these results are doubtful; see the notes after them."], "reacting_bonds": {"site_and_mechanism": "NH₂ goes to the Ga atom and NH₂ to the N atom", "bonds_to_form": ["N113–Ga2", "N114–N6"], "bonds_to_break": ["N113–N114"]}, "outcome": "One saddle was found on the path.", "values": [{"quantity": "barrier"}, {"quantity": "saddle's energy from the gas"}, {"quantity": "reverse barrier"}, {"quantity": "adsorption energy", "definition": "The energy of the adsorbed complex less that of the reactants apart. It's negative where the gas binds, before it reacts. Only places near the reacting sites were searched.", "eV": {"r²SCAN+rVV10": -2.18, "HSE06-D3(BJ)": -2.11, "rev-vdW-DF2": -2.01, "RPBE": -1.23, "ωB97M-V": -2.11}, "agreement": "The slab's 4 methods with dispersion agree on the sign, and span 0.17 eV, or 8% of r²SCAN+rVV10's value. RPBE, without dispersion, has the same sign as r²SCAN+rVV10.", "zero_point_term_to_add_eV": {"r²SCAN+rVV10": 0.09}}, {"quantity": "reaction energy", "definition": "The energy of the path's end less that of the reactants apart. It's negative where the step releases energy. The product is the minimum in which this path ends, and may not be the lowest.", "eV": {"r²SCAN+rVV10": -2.03, "HSE06-D3(BJ)": -1.96, "rev-vdW-DF2": -1.84, "RPBE": -1.18, "ωB97M-V": -2.02}, "agreement": "The slab's 4 methods with dispersion agree on the sign, and span 0.19 eV, or 9% of r²SCAN+rVV10's value. RPBE, without dispersion, has the same sign as r²SCAN+rVV10.", "zero_point_term_to_add_eV": {"r²SCAN+rVV10": 0.0}}, {"quantity": "reaction energy to the lowest product found", "definition": "The same equation's energy, to the lowest product of this equation alone that DFT met in its search for paths, relaxed again. This case's series take this value. In it Ga2 is bonded to N113, N23, N22 and N6; N6 is bonded to N114, Ga26, Ga27 and Ga2; N113 is bonded to H118, H117 and Ga2; N114 is bonded to H116, H115 and N6.", "eV": {"r²SCAN+rVV10": -2.53, "HSE06-D3(BJ)": -2.46, "rev-vdW-DF2": -2.35, "RPBE": -1.72, "ωB97M-V": -2.54}, "agreement": "The slab's 4 methods with dispersion agree on the sign, and span 0.19 eV, or 8% of r²SCAN+rVV10's value. RPBE, without dispersion, has the same sign as r²SCAN+rVV10."}], "states": {"about": "All of these are r²SCAN+rVV10's, unless a key names another method. An atom's number is its place in the cell, and a bonded neighbour is any atom within about 1.3 times the sum of the covalent radii, which at a saddle can be a mere contact. Energies count from the surface before the step, with any arriving gas far away. An imaginary wavenumber is from DFT's curvature along a direction that the optimiser's model gave, so its size is a lower limit. Stiff vibrations are the harmonic ones above 1300 cm⁻¹, of the atoms around the reacting bonds alone. Atoms' moments are Hirshfeld's. A slab's gap and edges are those of the whole thin slab at its k-points, surface states and underside included, so they aren't the material's own. Those points omit Γ, so they can overstate even the slab's gap, and serve only to compare states. Where a molecule has no bound empty level, its LUMO is a state of its box. The dipole is the whole cell's, and is positive where its positive end is on top.", "in_order": [{"state": "the surface before the step", "is": "a minimum", "bonded_neighbours_Å": {"Ga2": "N6 1.81, N22 1.90, N23 1.90", "N6": "Ga2 1.81, Ga26 1.88, Ga27 1.88"}, "bader_charges_e": {"Ga2": 1.55, "N6": -1.59}, "gap_eV": {"r²SCAN+rVV10": 2.66, "HSE06-D3(BJ)": 3.49}, "band_edges_from_the_vacuum_eV": {"r²SCAN+rVV10": {"highest_filled": -5.93, "lowest_empty": -3.26}, "HSE06-D3(BJ)": {"highest_filled": -6.32, "lowest_empty": -2.84}}, "dipole_e_Å": 0.14}, {"state": "the arriving gas", "is": "a molecule of N₂H₄", "lengths_Å": {"N113–N114": 1.43}, "stiff_vibrations_per_cm": [1306, 1338, 1673, 1688, 3439, 3452, 3548, 3554], "bonded_neighbours_Å": {"N113": "H117 1.01, H118 1.02, N114 1.43", "N114": "H115 1.01, H116 1.02, N113 1.43"}, "bader_charges_e": {"N113": -0.69, "N114": -0.69}, "homo_lumo_gap_eV": {"r²SCAN+rVV10": 5.76, "HSE06-D3(BJ)": 6.3}}, {"state": "the adsorbed complex", "is": "a minimum off the path, the lowest that was found with the gas whole, which may lie at another site", "energy_eV": -2.18, "lengths_Å": {"N113–N114": 1.47, "N113–Ga2": 2.18, "N114–Ga1": 2.18}, "stiff_vibrations_per_cm": [1445, 1638, 1650, 2854, 2894, 3506, 3528], "bonded_neighbours_Å": {"Ga1": "N5 1.84, N22 1.93, N21 1.95, N114 2.18", "Ga2": "N6 1.84, N22 1.93, N23 1.95, N113 2.18", "N113": "H117 1.01, H118 1.05, N114 1.47, Ga2 2.18", "N114": "H116 1.01, H115 1.05, N113 1.47, Ga1 2.18"}, "bader_charges_e": {"Ga1": 1.63, "Ga2": 1.63, "N113": -0.81, "N114": -0.81, "sum over the atoms from the gas": 0.13}, "gap_eV": {"r²SCAN+rVV10": 2.51, "HSE06-D3(BJ)": 3.33}, "dipole_e_Å": 0.92, "other_bonds_since_the_reactants": "Ga1–N114 formed"}, {"state": "the path's start", "is": "a minimum", "energy_eV": -2.11, "lengths_Å": {"N113–Ga2": 2.14, "N114–N6": 3.62, "N113–N114": 1.45}, "other_bonds_since_the_reactants": "Ga3–N114 formed"}, {"state": "the saddle", "is": "a saddle", "energy_eV": 0.83, "lengths_Å": {"N113–Ga2": 2.04, "N114–N6": 2.31, "N113–N114": 2.25}, "angles_deg": {"N114–N113–Ga2": 55, "N113–N114–N6": 110}, "imaginary_wavenumber_per_cm": 263, "stiff_vibrations_per_cm": [1499, 1529, 3406, 3475, 3535, 3589], "bonded_neighbours_Å": {"Ga2": "N6 1.96, N23 1.97, N22 1.97, N114 2.00, N113 2.04", "N6": "Ga26 1.86, Ga27 1.86, Ga2 1.96", "N113": "H117 1.02, H118 1.02, Ga2 2.04", "N114": "H115 1.02, H116 1.02, Ga2 2.00"}, "bader_charges_e": {"Ga2": 1.81, "N6": -1.38, "N113": -0.95, "N114": -0.98, "sum over the atoms from the gas": -0.41}, "moments_muB": {"cell": 0.0, "N113": 0.52, "N6": -0.45}, "gap_eV": {"r²SCAN+rVV10": 1.81, "HSE06-D3(BJ)": 2.73}, "dipole_e_Å": 0.59, "other_bonds_since_the_reactants": "Ga2–N114 formed"}, {"state": "the path's end", "is": "a minimum", "energy_eV": -2.03, "lengths_Å": {"N113–Ga2": 1.85, "N114–N6": 1.48, "N113–N114": 3.01}, "stiff_vibrations_per_cm": [1535, 1619, 3365, 3474, 3501, 3604], "bonded_neighbours_Å": {"Ga2": "N113 1.85, N22 1.97, N23 1.97, N6 1.98", "N6": "N114 1.48, Ga26 1.95, Ga27 1.95, Ga2 1.98", "N113": "H117 1.01, H118 1.01, Ga2 1.85", "N114": "H115 1.02, H116 1.02, N6 1.48"}, "bader_charges_e": {"Ga2": 1.7, "N6": -1.11, "N113": -1.3, "N114": -0.7, "sum over the atoms from the gas": -0.56}, "gap_eV": {"r²SCAN+rVV10": 2.62, "HSE06-D3(BJ)": 3.48}, "dipole_e_Å": 0.17}]}, "structures": {"about": "Positions in Å of the reacting groups and the atoms that hold them, with the vacuum along +z. The slab is periodic in its plane, so two bonded atoms may be printed a cell apart. The minima and saddles are r²SCAN+rVV10's.", "the path's start": "Ga2 4.80 2.68 13.76; Ga3 7.87 2.67 13.74; N6 4.78 4.51 13.92; N22 3.19 1.91 13.02; N23 6.34 1.91 12.89; Ga26 3.21 5.12 13.10; Ga27 6.35 5.12 13.08; N113 5.51 1.73 15.54; N114 6.89 2.16 15.71; H115 6.87 3.12 16.06; H116 7.37 1.56 16.36; H117 5.47 0.73 15.25; H118 5.00 1.84 16.42", "the saddle": "Ga2 4.77 2.57 14.00; Ga3 7.94 2.71 13.62; N6 4.76 4.50 13.70; N22 3.19 1.91 13.02; N23 6.34 1.91 13.02; Ga26 3.14 5.12 13.03; Ga27 6.39 5.12 13.03; N113 4.76 1.26 15.56; N114 4.81 3.50 15.77; H115 3.98 3.84 16.27; H116 5.64 3.83 16.26; H117 5.59 0.83 15.97; H118 3.94 0.85 16.00", "the path's end": "Ga2 4.74 2.55 14.01; Ga3 7.93 2.71 13.64; N6 4.76 4.52 13.90; N22 3.20 1.93 12.95; N23 6.33 1.93 13.01; Ga26 3.14 5.13 12.99; Ga27 6.39 5.12 13.02; N113 4.32 2.04 15.73; N114 4.76 4.99 15.31; H115 3.79 5.12 15.60; H116 5.23 5.89 15.37; H117 4.75 2.60 16.46; H118 4.47 1.06 15.92"}, "notes_on_the_results": {"doubts": ["The single point of the saddle, whose energy is the one used, lies 0.23 eV below the run that made its structure, so the two are probably in different electronic states."]}, "run_times": ["relaxations with the learned potential PET-MAD and D3(BJ) (112 atoms): 22 s on 8 vCPUs (Intel Xeon).", "search for the step's paths with the learned potential PET-MAD and D3(BJ) (118 atoms): 4,963 s on 16 vCPUs (AMD EPYC).", "r²SCAN+rVV10 relaxation in our DFT code, with the learned potential PET-MAD choosing the steps, 7 runs (112 to 118 atoms): 62 to 140 s each on 16 vCPUs (AMD EPYC, Intel Xeon).", "r²SCAN+rVV10 single point in our DFT code, with a search for lower electronic states, 10 runs (112 to 118 atoms): 110 to 606 s each on 16 vCPUs (AMD EPYC, AMD EPYC 9755, Intel Xeon).", "r²SCAN+rVV10 relaxation of a molecule in our DFT code, with the learned potential PET-MAD choosing the steps (6 atoms): 17 s on 8 vCPUs (AMD EPYC).", "r²SCAN+rVV10 single point of a molecule in our DFT code, with a search for lower electronic states (6 atoms): 16 s on 8 vCPUs (AMD EPYC).", "r²SCAN+rVV10 search for saddles and their ends in our DFT code, with the learned potential PET-MAD choosing the steps, 2 runs (118 atoms): 2,576 to 54,302 s each on 16 vCPUs (AMD EPYC 9755, Intel Xeon).", "search for the lowest product with the learned potential PET-MAD and D3(BJ) (118 atoms): 373 s on 16 vCPUs (Intel Xeon).", "rev-vdW-DF2 single point in our DFT code, with a search for lower electronic states, 2 runs (112 to 118 atoms): 80 to 102 s each on 16 vCPUs (AMD EPYC).", "RPBE single point in our DFT code, with a search for lower electronic states, 2 runs (112 to 118 atoms): 77 to 238 s each on 16 vCPUs (AMD EPYC, Intel Xeon).", "HSE06-D3(BJ) single point in our DFT code, with a search for lower electronic states, 2 runs (112 to 118 atoms): 23 to 33 s each on one H100.", "ωB97M-V single point in our DFT code, with a search for lower electronic states, 2 runs (112 to 118 atoms): 54 to 63 s each on one H100.", "rev-vdW-DF2 single point of a molecule in our DFT code, with a search for lower electronic states (6 atoms): 9 s on 8 vCPUs (AMD EPYC).", "RPBE single point of a molecule in our DFT code, with a search for lower electronic states (6 atoms): 6 s on 8 vCPUs (AMD EPYC).", "HSE06-D3(BJ) single point of a molecule in our DFT code, with a search for lower electronic states (6 atoms): 14 s on 8 vCPUs (AMD EPYC).", "ωB97M-V single point of a molecule in our DFT code, with a search for lower electronic states (6 atoms): 33 s on 8 vCPUs (AMD EPYC).", "rev-vdW-DF2 single points on 3 structures in our DFT code, with a search for lower electronic states (118 atoms): 345 s on 16 vCPUs (AMD EPYC).", "RPBE single points on 3 structures in our DFT code, with a search for lower electronic states (118 atoms): 502 s on 16 vCPUs (AMD EPYC).", "HSE06-D3(BJ) single points on 3 structures in our DFT code, with a search for lower electronic states (118 atoms): 71 s on one H100.", "ωB97M-V single points on 3 structures in our DFT code, with a search for lower electronic states (118 atoms): 193 s on one H100.", "r²SCAN+rVV10 force constants by finite differences in our DFT code, 4 runs (112 to 118 atoms): 562 to 2,567 s each on 16 vCPUs (AMD EPYC, Intel Xeon).", "r²SCAN+rVV10 force constants by finite differences in our DFT code (6 atoms): 58 s on 8 vCPUs (AMD EPYC)."]}